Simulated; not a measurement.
{"formula": "WN", "space_group": "Pm-3m", "property": "relaxed structure and formation energy", "method": {"name": "r²SCAN", "program": "our DFT code", "known_error": "On compounds other than oxides and halides in our tests, it missed measured formation enthalpies by 0.06 eV per atom and volumes by 1.6% on average. Its competing phases and elements may have used any of our builds. Put on one zero, their energies agreed within 0.13 meV per atom in nine of ten, but about one magnetic run in fifty ended in another state."}, "notes": ["A learned potential took the relaxation's first steps, and DFT finished it. No distortion of lower symmetry was looked for, except any that an order of spins or orbitals brings, so the crystal may be unstable against one.", "The values with spin–orbit coupling rest on a further run, with no atom moved. All the others leave it out. In our tests on six compounds, our DFT code and VASP differed by 0.01 eV per atom on average in the coupling's effect on the formation energy.", "The hull is built from a list of measured and predicted phases of these elements, in the same method. Most of those were relaxed by a learned potential and then loosely by DFT, which in a few left the potential's cell as it was.", "In our tests the cohesive energies of 22 transition metals missed by 0.4 eV per atom on average, and a compound carries its elements' errors in proportion.", "The states at the Fermi level are averaged over about 0.1 eV.", "The formation energy is relative to bcc W and N₂ molecules."], "structure": {"cell": {"a": 4.101}, "sites": [["W", "3c", 0, 0.5, 0.5], ["N", "3d", 0.5, 0, 0]], "relaxed_in": "r²SCAN", "before_relaxation": {"source": "a calculated one from the Open Quantum Materials Database", "space_group": "Pm-3m", "cell": {"a": 4.119}, "sites": [["W", "3c", 0, 0.5, 0.5], ["N", "3d", 0.5, 0, 0]]}}, "values": {"formation_energy_eV_per_atom": -0.481, "energy_above_hull_meV_per_atom": 0, "cohesive_energy_eV_per_atom": 6.86, "band_gap_eV": 0.0, "states_at_fermi_level_per_eV_per_atom": 0.26, "unenhanced_sommerfeld_coefficient_mJ_per_K2_per_mol_of_atoms": 0.61, "density_g_per_cm3": 14.29, "volume_Å3_per_atom": 11.49, "magnetic_order": "none", "formation_energy_with_spin_orbit_eV_per_atom": -0.457, "band_gap_with_spin_orbit_eV": 0.0, "states_at_fermi_level_with_spin_orbit_per_eV_per_atom": 0.28, "dimensions_of_bonding": 3, "is_polar": false, "nearest_neighbours_Å": {"W–N": 2.05}, "neighbours": {"W": "4 N at 2.05 Å and 8 W at 2.90 Å", "N": "4 W at 2.05 Å"}, "lowest_mixture_of_other_formulas": [{"formula": "W2N3", "space_group": "Cm", "share_of_atoms": 0.833, "formation_energy_eV_per_atom": -0.562, "structure_is_from": "the Materials Project"}, {"formula": "W", "share_of_atoms": 0.167}], "energy_above_that_mixture_meV_per_atom": -14}, "measured": ["Measured on WN (phase not stated): density 15940 kg/m³, or 15.94 g/cm³.", "Measured on WN (phase not stated): density 15940 kg/m³.", "Measured on WN (δ, WC-type, P-6m2): formation enthalpy -24.5 kJ/mol (298 K).", "Measured on WN (phase not stated): formation enthalpy -24 kJ/mol.", "Measured on WN (P-6m2): volume 10.23 Å³/atom (diffraction)."], "notes_on_the_results": {"notes": ["Through its 4 N, W shares corners with 12 W (W–N–W 90 to 180°).", "Learned potentials relaxed some other structures of this formula and put them higher, and DFT didn't calculate them. The nearest are in space groups P-6m2 and Fm-3m, and are estimated to lie about 335 and 795 meV per atom higher.", "The relaxed crystal is itself among the listed phases, one from OQMD.", "No lower state came from starting with parallel spins."]}, "run_times": {"relaxation_and_ground_state": ["The learned potential PET-MAD, first guess at the structure, which DFT may not use (6 atoms): 11 s on 4 vCPUs (Intel Xeon).", "Our DFT code, r²SCAN single point, 5 runs (6 atoms): from 5 s (500 k-points, spin-polarised, light settings) to 6 s (1,372 k-points) on 4 vCPUs (AMD EPYC), summing to 27 s.", "Our DFT code, r²SCAN relaxation (6 atoms, 9×9×9 k-mesh, 5 steps): 5 s on 4 vCPUs (AMD EPYC).", "Our DFT code, r²SCAN single point with band energies (6 atoms, 686 k-points, bands at 140 k-points): 7 s on 4 vCPUs (AMD EPYC).", "Our DFT code, r²SCAN single point with density of states (6 atoms, 256 k-points, 2,048-point k-mesh for the density of states): 6 s on 4 vCPUs (AMD EPYC).", "Our DFT code, r²SCAN+SOC single point with density of states (6 atoms, 256 k-points, 2,048-point k-mesh for the density of states): 5 s on 16 vCPUs (AMD EPYC).", "Together these used 5.1 vCPU-minutes."]}}